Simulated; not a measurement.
{"formula": "Sc6Mn2Sn", "space_group": "Immm", "property": "magnetic ground state among collinear orders", "method": {"name": "r²SCAN", "program": "dft", "known_error": "On metals of V to Ni other than oxides and halides in our tests, it told rightly whether a magnet has a net moment or is an antiferromagnet in 82 of 96, made strong magnets' net moments 14% too large on average, and gave moments to 13 of 22 that have no magnetic order. Its competing phases and elements may have used any of our builds. Put on one zero, their energies agreed within 0.13 meV per atom in nine of ten, but about one magnetic run in fifty ended in another state."}, "notes": ["The moments are spins alone, and a site's is that within a sphere whose radius is about 0.4 of its atom's shortest bond.", "A label such as Sc1 counts that element's sites, in the structure's order.", "The values with spin–orbit coupling rest on a further run, with no atom moved and the spins started along c. All the others leave it out.", "Plain r²SCAN's moments in the antiferromagnetic metals that we tested were about right where the measured ones are large, but 1 to 2 μB too high where those are about 2 μB or less. Plain r²SCAN also gives moments, small or large, to many metals that have no magnetic order."], "caution": "Some of these results are doubtful; see the notes after them.", "structure": {"cell": {"a": 8.969, "b": 9.266, "c": 9.46}, "sites": [["Sc", "8l", 0, 0.2151, 0.1888], ["Sc", "8m", 0.2823, 0, 0.2426], ["Sc", "8n", 0.3093, 0.2786, 0], ["Mn", "4e", 0.1312, 0, 0], ["Mn", "4i", 0, 0, 0.3798], ["Sn", "2b", 0, 0.5, 0.5], ["Sn", "2d", 0.5, 0, 0.5]], "relaxed_in": "r²SCAN", "starting_structure": "a calculated one from the Alexandria database"}, "values": {"magnetic_order": "antiferromagnetic", "kind_of_order_is_decided_in_this_method": true, "net_moment_μB_per_formula_unit": 0.0, "site_moments_μB": {"Sc1": [0.22, -0.22], "Sc2": [0.24, -0.24, 0.09, -0.09], "Sc3": [0.13, -0.13], "Mn1": [3.21, -3.21], "Mn2": [2.96, -2.96]}, "with_spin_orbit": {"sizes_of_spin_moments_μB": {"Sc": {"from": 0.09, "to": 0.24}, "Mn": {"from": 2.96, "to": 3.21}}}, "without_it_on_the_same_k_points": {"sizes_of_spin_moments_μB": {"Sc": {"from": 0.09, "to": 0.24}, "Mn": {"from": 2.96, "to": 3.21}}}, "list_of_orders": [{"order": "the ground state's order (spins opposed in all of the Mn2–Mn2 pairs at 2.27 Å, all of the Mn1–Mn1 pairs at 2.35 Å, half of the Mn1–Mn2 pairs at 5.81 Å, all of the Mn1–Mn1 pairs at 6.62 Å and all of the Mn2–Mn2 pairs at 6.90 Å)", "energy_meV_per_magnetic_atom": -74}, {"order": "spins opposed in all of the Mn2–Mn2 pairs at 2.27 Å, all of the Mn1–Mn1 pairs at 2.35 Å, half of the Mn1–Mn2 pairs at 5.81 Å, all of the Mn1–Mn1 pairs at 6.62 Å and none of the Mn2–Mn2 pairs at 6.90 Å", "energy_meV_per_magnetic_atom": -62}, {"order": "spins opposed in all of the Mn2–Mn2 pairs at 2.27 Å, all of the Mn1–Mn1 pairs at 2.35 Å, half of the Mn1–Mn2 pairs at 5.81 Å, none of the Mn1–Mn1 pairs at 6.62 Å and half of the Mn2–Mn2 pairs at 6.90 Å", "energy_meV_per_magnetic_atom": -57}, {"order": "parallel spins", "energy_meV_per_magnetic_atom": 0}]}, "ground_state": {"method": "r²SCAN", "program": "dft", "energy_above_hull_meV_per_atom": 57}, "notes_on_the_results": {"notes": ["By their coarse meshes of k-points, the list's energies can be several meV off.", "Spins are opposed in all of the Mn2–Mn2 pairs at 2.27 Å and in all of the Mn1–Mn1 pairs at 2.35 Å. The spins form alternating (101) layers, 1.7 Å apart.", "This is the lowest state found from 27 collinear starts. The list's distances and energies, per Mn, are from rougher runs with fewer k-points, on one structure close to the final one. With the two compared states relaxed and with the full k-points, this state lies 20 meV per Mn below parallel spins. The list leaves out further states, from −38 up.", "In its magnetic order, a distortion shifts atoms by up to 0.04 Å, which is averaged out in the structure that is given."]}}